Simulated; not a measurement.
{"material": "amorphous SiO₂/largely crystalline HfO₂ with an oxide layer of Sm, at 10.9×10¹⁴ cations/cm²", "family": "thinner and thicker dipole layers between amorphous silica and largely crystalline hafnia", "design": {"dopant": "Sm", "codopant": null, "share": 50, "cations": 12}, "added_cations_1e14_per_cm2": {"Sm": 10.88}, "method": "Learned potentials made this structure. NEP89 quenched the two films, and PET-MAD relaxed them, and then, with every mass set to 25 u, melted the middle of the stack at 5000 K, held it at 3200 K for 4.5 ps, cooled it to 1400 K in 9 ps and then to 100 K, and relaxed it. r²SCAN in our DFT code at 500 eV (PAW, Γ point, dipole correction) then relaxed it for up to 12 steps, towards 0.12 eV/Å. Atoms tagged 0 stayed where the potentials put them, and those tagged 2 moved as one body. The undoped stacks' and crystalline oxides' values were calculated beforehand in our DFT code, with the same PAW files. A threshold shift is the vacuum step of a blank, which is the same stack with a layer of HfO₂, less this stack's. The learned potential is poor for open 4f shells, so it melted Y in place of Sm, and only the DFT relaxation tells the two apart. There Sm is trivalent, with its 4f electrons held in the core, so their levels are left out of the gap. The blank's layer has as many cations as this one. What HSE06 adds to the blank is taken from a blank with eight. No cell was tested for whether bonds still join the silica to the hafnia.", "check_against_measurements": "At this dose the method failed its check. With La, Al and Y, mean shifts from the blank were 0.37 V off, where predicting no shift gives 0.29, though the three came out in the measured order. From the stack with no layer, which wasn't the check's zero, they were 0.20 V off. The measured values were interpolated or scaled from other doses, and the other elements and quantities are unchecked at this one. No measured shift was compared for Sm.", "limits": "There is no silicon channel, gate metal or fixed charge, and the layer was put at the interface by hand. The potentials have no explicit long-range electrostatics. PET-MAD's energies favour large dipoles more than r²SCAN's do, so it probably exaggerates differences between layers. The slab's free faces can set its gap. The melt's height is fixed by an assumed volume for each oxide, which the added thickness mostly repeats.", "note": "This is one small glass. Its step scatters from glass to glass by 0.6 to 1.2 V, depending on the layer, so only the mean of many is a prediction. A state's shares are as our DFT code divides it among the atoms, and another division would give other shares.", "caution": "Some of these results are doubtful; see the notes after them.", "zero_of_the_shifts": "The blank only adds HfO₂ to HfO₂, which should shift nothing, yet its vacuum step lies 0.41 ± 0.05 V from that of the stack with no layer, for an unknown cause. So the zero of these shifts is unsure by about that much, and those from the blank were mostly more negative than the measured ones.", "threshold_shift_of_all_cells_V": {"mean": -0.687, "standard_error": 0.083, "cells": 125, "mean_from_the_stack_with_no_layer": -0.275}, "r2SCAN": {"vacuum_step_hafnia_less_silica_eV": -1.798, "slab_gap_eV": 3.885, "highest_filled_state_shares": {"O": 0.95, "Si": 0.04, "Hf": 0.0, "Sm": 0.01}, "lowest_empty_state_shares": {"O": 0.4, "Si": 0.0, "Hf": 0.6, "Sm": 0.0}, "threshold_shift_V": 0.73, "largest_force_left_eV_per_angstrom": 0.551, "dopants": {"Sm": {"effective_coordination_number": 5.17, "oxygen_bond_angstrom": 2.324, "share_of_its_oxygens_on_Si": 0.44, "share_of_its_oxygens_on_Hf": 0.41}}, "Si_O_Si_bridges": 41, "oxygens_on_one_Si": 14, "O_O_bonds": 0}, "structure_from_the_learned_potentials": {"cell_angstrom": [10.5, 10.5, 31.0], "elements": "O O Si O Si O Si O O O O Si O Si O O Si O O O O O O Si O O O O Si O O O Si Si Si O O Si O O Si O Si O O Si Si O O Si O Si Si O Si Si O O O O O O O O O O O Si O O Si Si Hf O O Hf O Hf Hf O O O O O O Hf O Hf O O O O O Hf Hf O Hf Hf O O Hf Hf O O Hf Hf Hf O O Hf O Hf O O O O O O Hf Hf O O O Hf O Hf O O O O O O O O O O O O Hf O O O Hf Hf O O Sm Sm Sm O Sm O O O O O Sm O Sm Sm O O Sm O O O Sm O Sm Sm Sm O O O", "tags": "111000110001001010101111110011110111101001001100010100001011100110110101222222112212222211212222122111211211212111222212121211211121111121121121111111111111111111111111111111", "positions_angstrom": [[6.173, 5.364, 10.296], [3.435, 5.317, 9.975], [1.706, 9.136, 10.752], [10.055, 2.446, 9.102], [4.059, 4.326, 6.152], [10.076, 6.903, 7.944], [4.679, 5.251, 10.967], [9.458, 3.389, 16.581], [9.13, 8.247, 6.065], [6.52, 6.773, 7.907], [8.006, 0.011, 5.997], [5.445, 7.822, 11.689], [5.602, 4.932, 6.086], [1.937, 6.441, 5.844], [1.546, 7.758, 9.83], [5.473, 0.71, 6.735], [7.808, 6.444, 16.001], [7.048, 4.171, 8.139], [0.238, 9.762, 10.687], [9.766, 10.467, 7.85], [8.693, 0.598, 10.348], [5.553, 8.143, 10.081], [2.633, 10.418, 10.2], [3.27, 1.307, 9.65], [4.694, 1.413, 10.51], [8.851, 4.643, 9.904], [3.003, 5.303, 5.306], [2.064, 6.485, 7.469], [9.507, 10.343, 11.518], [6.888, 2.936, 10.494], [1.018, 4.575, 9.093], [4.683, 3.826, 11.742], [3.913, 1.186, 6.579], [8.332, 7.626, 11.576], [7.292, 4.296, 9.721], [6.873, 7.336, 12.241], [9.345, 6.542, 12.118], [9.46, 9.825, 6.36], [4.46, 6.509, 11.979], [7.665, 1.368, 8.192], [1.809, 9.397, 6.102], [8.09, 7.725, 9.925], [6.841, 5.403, 7.084], [6.835, 9.361, 8.111], [8.624, 9.14, 12.118], [10.306, 3.831, 9.976], [6.793, 7.977, 8.966], [0.389, 10.054, 5.576], [3.007, 0.001, 5.869], [5.588, 2.506, 11.344], [3.948, 2.685, 5.86], [2.63, 4.282, 9.023], [1.074, 7.456, 8.305], [0.328, 6.162, 5.539], [9.141, 1.09, 8.866], [9.542, 6.713, 6.417], [9.994, 0.786, 12.712], [3.537, 4.511, 7.633], [6.062, 1.96, 12.777], [7.689, 5.3, 14.839], [0.129, 3.766, 11.54], [3.166, 1.264, 8.024], [1.465, 8.93, 7.664], [9.228, 0.255, 15.178], [4.818, 8.91, 12.677], [2.218, 7.992, 5.34], [8.721, 3.634, 18.94], [8.196, 3.894, 17.421], [8.254, 5.712, 6.304], [2.689, 2.826, 9.8], [6.946, 0.243, 7.241], [9.75, 1.451, 14.174], [9.833, 8.793, 25.256], [2.829, 2.296, 23.688], [8.078, 4.7, 25.683], [8.081, 0.886, 24.168], [9.827, 2.298, 23.685], [4.58, 0.886, 24.171], [4.58, 4.933, 20.26], [8.162, 3.555, 21.697], [2.829, 7.544, 23.671], [1.081, 9.938, 25.688], [4.702, 0.064, 18.064], [8.084, 9.942, 25.689], [9.831, 5.016, 23.869], [6.331, 8.795, 25.26], [6.329, 10.271, 23.879], [1.082, 6.132, 24.151], [0.832, 5.117, 14.65], [8.027, 6.292, 22.062], [4.577, 9.941, 25.694], [10.23, 9.266, 20.684], [9.836, 7.544, 23.669], [2.831, 3.549, 25.269], [6.33, 3.552, 25.264], [8.078, 2.256, 25.64], [2.889, 2.441, 21.572], [9.829, 3.55, 25.267], [9.832, 10.27, 23.873], [6.3, 6.254, 20.045], [4.365, 0.055, 20.058], [7.969, 4.943, 20.284], [4.582, 2.254, 25.645], [4.674, 3.537, 21.814], [6.304, 7.529, 21.576], [1.081, 0.885, 24.167], [9.849, 2.227, 21.513], [1.116, 6.767, 21.825], [1.081, 7.496, 25.627], [9.635, 7.598, 21.524], [1.081, 4.694, 25.685], [1.152, 5.406, 19.96], [4.371, 4.495, 18.298], [2.556, 9.352, 20.238], [6.331, 5.017, 23.863], [8.084, 7.502, 25.622], [6.326, 2.297, 23.684], [2.832, 5.014, 23.871], [2.997, 7.722, 21.431], [8.081, 6.135, 24.149], [3.061, 6.489, 15.71], [4.582, 4.698, 25.685], [4.834, 8.815, 21.113], [2.83, 8.793, 25.259], [10.056, 1.157, 19.711], [9.777, 9.362, 16.512], [1.076, 2.251, 25.642], [4.516, 6.366, 22.016], [2.99, 6.554, 19.869], [8.065, 9.729, 17.669], [6.333, 7.547, 23.67], [7.829, 8.66, 21.082], [9.679, 6.225, 20.072], [1.132, 1.376, 22.072], [4.636, 3.853, 15.468], [2.976, 1.496, 19.781], [4.584, 7.501, 25.622], [6.287, 3.743, 19.994], [6.379, 2.38, 21.524], [2.831, 10.269, 23.875], [1.08, 8.775, 15.426], [4.475, 1.039, 21.98], [4.581, 6.133, 24.15], [0.9, 9.959, 19.255], [8.135, 1.042, 21.954], [7.869, 5.531, 17.414], [3.014, 7.999, 13.999], [5.987, 9.685, 16.57], [4.794, 0.388, 13.61], [0.668, 1.956, 14.77], [4.825, 5.699, 16.568], [2.5, 2.404, 16.776], [0.383, 8.442, 18.106], [6.245, 0.943, 20.058], [6.815, 3.168, 16.996], [3.957, 9.534, 15.24], [6.741, 3.025, 14.734], [0.6, 0.41, 17.412], [2.07, 0.368, 15.631], [0.912, 6.527, 16.35], [2.12, 8.724, 12.234], [2.668, 4.193, 20.617], [2.416, 3.451, 14.79], [3.131, 1.537, 14.062], [1.048, 5.011, 18.044], [8.747, 2.717, 13.933], [8.176, 10.385, 19.836], [9.155, 7.387, 15.972], [9.695, 4.762, 13.251], [4.65, 2.452, 17.377], [0.436, 2.71, 17.962], [0.264, 3.711, 20.599], [5.904, 1.041, 15.478], [6.429, 7.346, 16.172]]}, "structure_after_r2SCAN": {"cell_angstrom": [10.5, 10.5, 31.0], "elements": "O O Si O Si O Si O O O O Si O Si O O Si O O O O O O Si O O O O Si O O O Si Si Si O O Si O O Si O Si O O Si Si O O Si O Si Si O Si Si O O O O O O O O O O O Si O O Si Si Hf O O Hf O Hf Hf O O O O O O Hf O Hf O O O O O Hf Hf O Hf Hf O O Hf Hf O O Hf Hf Hf O O Hf O Hf O O O O O O Hf Hf O O O Hf O Hf O O O O O O O O O O O O Hf O O O Hf Hf O O Sm Sm Sm O Sm O O O O O Sm O Sm Sm O O Sm O O O Sm O Sm Sm Sm O O O", "tags": "111000110001001010101111110011110111101001001100010100001011100110110101222222112212222211212222122111211211212111222212121211211121111121121121111111111111111111111111111111", "positions_angstrom": [[6.374, 5.267, 10.334], [3.625, 5.15, 10.043], [1.798, 9.178, 10.654], [10.055, 2.446, 9.102], [4.059, 4.326, 6.152], [10.076, 6.903, 7.944], [4.907, 5.014, 10.982], [9.118, 3.833, 15.823], [9.13, 8.247, 6.065], [6.52, 6.773, 7.907], [8.006, 0.011, 5.997], [5.63, 7.558, 11.746], [5.602, 4.932, 6.086], [1.937, 6.441, 5.844], [1.614, 7.749, 9.824], [5.473, 0.71, 6.735], [7.462, 6.421, 15.348], [7.048, 4.171, 8.139], [0.378, 9.889, 10.456], [9.766, 10.467, 7.85], [8.702, 0.554, 10.332], [5.612, 8.013, 10.151], [2.873, 10.39, 10.218], [3.372, 1.298, 9.594], [4.934, 1.363, 10.105], [9.012, 4.678, 9.826], [3.003, 5.303, 5.306], [2.064, 6.485, 7.469], [9.647, 10.312, 11.4], [7.205, 2.855, 10.419], [1.135, 4.535, 9.119], [5.028, 3.544, 11.702], [3.913, 1.186, 6.579], [8.528, 7.587, 11.433], [7.48, 4.259, 9.675], [7.127, 7.227, 12.181], [9.612, 6.522, 11.836], [9.46, 9.825, 6.36], [4.696, 6.201, 12.055], [7.665, 1.368, 8.192], [1.809, 9.397, 6.102], [8.162, 7.768, 9.823], [6.841, 5.403, 7.084], [6.835, 9.361, 8.111], [8.883, 9.06, 12.034], [10.416, 3.798, 9.99], [6.793, 7.977, 8.966], [0.389, 10.054, 5.576], [3.007, 0.001, 5.869], [5.893, 2.229, 11.088], [3.948, 2.685, 5.86], [2.729, 4.224, 9.058], [1.074, 7.456, 8.305], [0.328, 6.162, 5.539], [9.141, 1.09, 8.866], [9.542, 6.713, 6.417], [10.187, 0.743, 12.593], [3.537, 4.511, 7.633], [6.155, 1.374, 12.396], [7.399, 5.266, 14.213], [0.224, 3.712, 11.55], [3.166, 1.264, 8.024], [1.465, 8.93, 7.664], [9.033, 0.375, 14.855], [4.929, 8.504, 12.8], [2.218, 7.992, 5.34], [8.42, 3.587, 18.256], [7.845, 3.986, 16.795], [8.254, 5.712, 6.304], [2.772, 2.777, 9.872], [6.946, 0.243, 7.241], [9.496, 1.558, 13.835], [9.467, 8.448, 24.744], [2.463, 1.951, 23.176], [7.712, 4.355, 25.171], [7.716, 0.541, 23.656], [9.461, 1.953, 23.173], [4.214, 0.541, 23.659], [4.199, 4.551, 19.826], [7.724, 3.168, 21.278], [2.464, 7.199, 23.159], [0.715, 9.593, 25.176], [4.39, -0.333, 17.598], [7.718, 9.597, 25.177], [9.465, 4.672, 23.357], [5.966, 8.45, 24.748], [5.964, 9.926, 23.367], [0.717, 5.786, 23.639], [1.062, 5.426, 14.256], [7.709, 5.967, 21.555], [4.212, 9.596, 25.182], [9.926, 9.074, 20.207], [9.47, 7.199, 23.157], [2.466, 3.204, 24.757], [5.964, 3.208, 24.752], [7.713, 1.911, 25.128], [2.521, 1.99, 21.056], [9.463, 3.205, 24.755], [9.466, 9.926, 23.361], [5.963, 5.884, 19.52], [4.008, -0.366, 19.522], [7.721, 4.579, 19.876], [4.216, 1.909, 25.133], [4.266, 3.135, 21.303], [5.976, 7.152, 21.042], [0.715, 0.54, 23.655], [9.44, 1.907, 21.043], [0.753, 6.46, 21.338], [0.715, 7.15, 25.115], [9.294, 7.385, 20.978], [0.715, 4.349, 25.173], [0.739, 5.06, 19.601], [4.001, 4.105, 17.922], [2.191, 8.957, 19.755], [5.965, 4.672, 23.351], [7.718, 7.157, 25.11], [5.96, 1.952, 23.172], [2.467, 4.669, 23.359], [2.647, 7.374, 20.931], [7.716, 5.79, 23.637], [2.973, 6.708, 15.894], [4.216, 4.353, 25.173], [4.508, 8.419, 20.542], [2.465, 8.448, 24.747], [9.697, 0.99, 19.204], [9.481, 9.224, 16.028], [0.711, 1.906, 25.13], [4.182, 6.01, 21.527], [2.627, 6.143, 19.434], [7.695, 9.518, 17.024], [5.967, 7.202, 23.158], [7.468, 8.317, 20.516], [9.32, 6.09, 19.493], [0.747, 1.043, 21.551], [4.351, 3.988, 14.886], [2.475, 0.981, 19.266], [4.219, 7.156, 25.11], [5.987, 3.429, 19.552], [6.001, 2.022, 21.014], [2.465, 9.924, 23.363], [0.71, 8.571, 14.968], [4.101, 0.631, 21.458], [4.216, 5.788, 23.638], [0.628, 9.918, 18.818], [7.754, 0.691, 21.46], [7.3, 5.558, 16.802], [2.799, 7.564, 13.808], [5.562, 9.481, 15.846], [4.276, 0.16, 12.836], [0.258, 2.303, 14.564], [4.722, 5.537, 16.391], [2.326, 2.198, 16.075], [-0.031, 8.38, 17.67], [5.841, 0.659, 19.519], [6.528, 3.112, 16.428], [3.482, 9.514, 14.72], [6.331, 2.976, 14.132], [0.362, 0.238, 16.9], [1.589, 0.209, 14.817], [0.785, 6.53, 16.268], [2.199, 8.938, 12.17], [2.186, 3.708, 20.118], [2.313, 3.436, 14.084], [2.629, 1.473, 13.206], [0.764, 4.694, 17.689], [8.451, 2.661, 13.351], [7.825, 10.08, 19.21], [8.848, 7.273, 15.418], [9.603, 4.806, 13.249], [4.376, 2.077, 16.911], [0.156, 2.593, 16.952], [-0.472, 3.703, 20.458], [5.305, 1.044, 14.971], [6.083, 7.279, 15.429]]}, "notes_on_the_results": {"known_limit": "Where our DFT code holds a lanthanide's 4f shell in the core, it uses pslibrary's PAW files with an added f projector. That projector was set by agreement with VASP, so a repeat in VASP isn't wholly independent. "}, "run_times": ["melt and quench of 2 cells with the learned potential PET-MAD, 64 runs (174 atoms): 2,109 to 6,602 s each on 4 vCPUs (AMD EPYC, Intel Xeon).", "r²SCAN relaxation in our DFT code, 126 runs (174 atoms): 210 to 1,578 s each on 16 vCPUs (AMD EPYC, Intel Xeon).", "HSE06 single point in our DFT code, 4 runs (174 atoms): 785 to 1,140 s each on 16 vCPUs (AMD EPYC, Intel Xeon)."]}